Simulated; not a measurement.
{"formula": "CsK2Ag3Bi2", "space_group": "R-3m", "property": "electric field gradients and quadrupole couplings", "method": {"name": "r²SCAN+rVV10", "program": "dft", "known_error": "In our tests on 74 crystals, 83 quadrupole couplings of various elements lay typically 10% from the measured ones, and within 25% four times in five, though small ones can be far off."}, "notes": ["The gradients are for atoms at rest. Vzz is the tensor's principal value of largest size. A coupling is the size of eQVzz/h, for the isotope's tabulated quadrupole moment Q (Stone, IAEA, INDC(NDS)-0833, 2021, and for Bi arXiv:2503.19488). The gradients are calculated with harder PAW data than usual, which can change the gradients at elements other than Bi by about a tenth.", "Spin–orbit coupling is left out, which can move the gradients at and beside Bi. In our tests it moved some heavy elements' by next to nothing, and Bi's in Bi₂Se₃ by over half.", "The remaining notes are on the crystal's structure and ground state.", "The gap in r²SCAN+rVV10 is typically 20 to 30% too narrow, by our tests.", "With spin–orbit coupling a gap in r²SCAN+rVV10 is usually too narrow, so it needn't be nearer the real one than the gap without."], "structure": {"cell": {"a": 6.249, "c": 23.286}, "sites": [["Cs", "3a", 0, 0, 0], ["K", "6c", 0, 0, 0.4166], ["Ag", "9d", 0.5, 0, 0.5], ["Bi", "6c", 0, 0, 0.2581]], "relaxed_in": "r²SCAN+rVV10", "starting_structure": "a calculated one from the Open Quantum Materials Database"}, "values": {"sites": {"Cs": {"Vzz_1e21_V_per_m2": -1.64, "asymmetry": 0.0, "isotope": "133Cs", "quadrupole_coupling_size_MHz": 0.136, "highest_NQR_line_MHz": 0.029}, "K": {"Vzz_1e21_V_per_m2": 1.77, "asymmetry": 0.0, "isotope": "39K", "quadrupole_coupling_size_MHz": 2.58, "highest_NQR_line_MHz": 1.29}, "Ag": {"Vzz_1e21_V_per_m2": -16.5, "asymmetry": 0.13}, "Bi": {"Vzz_1e21_V_per_m2": 22.1, "asymmetry": 0.0, "Vzz_axis": "along c", "isotope": "209Bi", "quadrupole_coupling_size_MHz": 225, "highest_NQR_line_MHz": 37.5}}}, "ground_state": {"method": "r²SCAN+rVV10", "program": "dft", "energy_above_hull_meV_per_atom": 0, "magnetic_order": "none"}, "notes_on_the_results": {"notes": ["By Löwdin's projections, Bi's p orbital along the axis of Vzz holds 1.31 electrons, and the two across it 1.42 each on average. These counts move charge from anions to cations, so they compare only between sites with like neighbours, and to about 0.03 electron. In our tests an imbalance of under 0.2 electron followed the gradient poorly."]}, "run_times": {"this_property": ["r²SCAN+rVV10 single point with electric field gradients (8 atoms, 196 k-points, 800 eV cutoff): 67 s on 4 vCPUs (Intel Xeon).", "r²SCAN+rVV10 single point (8 atoms, 196 k-points): 20 s on 4 vCPUs (Intel Xeon).", "Together these used 5.8 vCPU-minutes."]}}